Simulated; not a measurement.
{"formula": "GdFe2", "space_group": "Fd-3m", "property": "surface energy and work function", "of": {"face": "(1 0 0)", "terminations": ["Gd, with 2 Fe at 0.92 Å beneath it as cut", "2 Fe, with Gd at 0.92 Å beneath it as cut"]}, "method": {"name": "r²SCAN on a slab", "program": "dft", "known_error": "In our r²SCAN tests on four faces of Fe and Ni, work functions were 0.25 to 1.0 eV too low, and Fe's mean surface energy matched measurement; other magnets' are untested."}, "notes": ["The slab was started in the crystal's magnetic order, and no other was tried at the face.", "The surface stress is rough: in our test on one face of a metal, it went from 0.8 to 1.9 N/m with the mesh and the thickness.", "The moments are sizes, for each element's outermost atoms, however deep those lie. Each is within a sphere whose radius is about 0.4 of its atom's shortest bond, so a change in that bond at the face changes the value by that alone.", "The cut breaks 36.7 Gd–Fe (3.06 Å), 14.7 Fe–Fe (2.61 Å) and 7.3 Gd–Gd (3.20 Å) bonds per nm², for the two new faces together.", "The slab's two sides differ, so its energy and stress are their means, and any pair of numbers is in the order of the terminations.", "The slab is bare and stoichiometric. A learned potential (PET-OMat, with Tb for Gd) chose its cut and starting positions, from which r²SCAN relaxed it, with its middle held. A reconstruction may have been missed, and no other thickness was tried.", "The remaining notes are on the crystal's structure and ground state.", "r²SCAN puts the magnetic metals Cr, Fe and Co too low in energy beside many of their compounds, so one that has been made can seem unstable, most of all where that element is among its competing phases.", "r²SCAN can give a metal moments that are too large, or that the real one lacks, and can choose the wrong order."], "structure": {"origin_choice": 2, "cell": {"a": 7.383}, "sites": [["Gd", "8a", 0.125, 0.125, 0.125], ["Fe", "16d", 0.5, 0.5, 0.5]], "relaxed_in": "r²SCAN", "starting_structure": "a calculated one from the Materials Project", "slab": {"atoms": 18, "thickness_A": 11.1, "surface_cell": {"a": 5.22, "b": 5.22, "gamma": 90.0}}}, "values": {"mean_surface_energy_J_per_m2": 1.59, "work_function_eV": [2.69, 3.5], "mean_tensile_surface_stress_averaged_over_directions_N_per_m": 0.8, "outer_atoms_move_out_from_slab_middle_A": [{"Gd": 0.11}, {"Fe": -0.27}], "moment_within_spheres_of_topmost_atoms_μB": [{"Gd": 7.62, "Fe": 2.86}, {"Gd": 7.47, "Fe": 2.81}], "their_moment_within_spheres_in_the_crystal_μB": [{"Gd": 7.62, "Fe": 2.64}, {"Gd": 7.62, "Fe": 2.64}]}, "ground_state": {"method": "r²SCAN", "program": "dft", "energy_above_hull_meV_per_atom": 8, "magnetic_order": "ferrimagnetic"}, "notes_on_the_results": {"notes": ["Another cut of this face gives 1.52 J/m².", "Another cut of this face gives 1.48 J/m²."]}, "run_times": {"this_property": ["The learned potential PET-OMat, first guess at the structure, which DFT may not use (6 atoms): 7 s on 4 vCPUs (AMD EPYC).", "The learned potential PET-OMat, screening and relaxations of candidate slabs, 3 runs (at most 96 atoms): from 27 s (1 face) to 2.3 min (7 faces) on 16 vCPUs (AMD EPYC), summing to 3.3 min.", "r²SCAN relaxation in a fixed cell, 7 runs (spin-polarised, cell with vacuum): from 32 s (18 atoms, 49 k-points, 4 steps) to 3.1 min (48 atoms, 20 k-points, 5 steps) on 16 vCPUs (AMD EPYC), summing to 12 min.", "r²SCAN single point, 11 runs (spin-polarised): from 42 s (18 atoms, 121 k-points, cell with vacuum) to 5.0 min (48 atoms, 48 k-points, cell with vacuum) on 16 vCPUs, summing to 23 min.", "r²SCAN single point, 3 runs (6 atoms, spin-polarised): from 96 s (1,936 k-points) to 3.2 min (2,200 k-points) on 4 vCPUs (AMD EPYC), summing to 6.6 min.", "Together these used 11 vCPU-hours.", "These runs were for 7 cuts of its faces together."]}}